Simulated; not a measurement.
{"formula": "MgSiO3", "space_group": "R-3", "property": "infrared spectrum", "method": {"name": "r²SCAN, from the harmonic vibrations at Γ and the Born charges", "program": "dft", "known_error": "In our tests of r²SCAN on 200 measured infrared and Raman lines of 41 crystals, half of the frequencies were within 1.6% and nine in ten within 7%, soft ones worst, but no intensity was compared with a measurement."}, "notes": ["By symmetry, the optical modes are 5Ag + 5Eg, seen in Raman spectra alone; and 4Au + 4Eu, seen in infrared spectra alone.", "Only a few kinds of bond are examined in naming a mode's motion, so it may also stretch others.", "The lines are at their harmonic, transverse frequencies. Stability away from Γ wasn't calculated. Intensities are areas, averaged over directions and for a mole of the formula as it's written. A relative one has the largest as 100, and is null where symmetry forbids the line. Brackets give the direction of the field that is absorbed. Only the main shares of the kinetic energy are given.", "The remaining notes are on the crystal's structure and ground state.", "The gap in r²SCAN is typically 20 to 30% too narrow, by our tests."], "values": {"infrared_active_lines": 8, "strongest_line_cm-1": 586, "its_intensity_km_per_mol": 1813, "total_intensity_km_per_mol": 3966, "highest_polar_longitudinal_frequency_cm-1": 949, "lines": [{"frequency_cm-1": 289, "symmetry": "Ag", "relative_intensity": null, "raman_active": true, "kinetic_energy": "Mg 82%"}, {"frequency_cm-1": 331, "symmetry": "Au (∥ c)", "relative_intensity": 23, "raman_active": false, "kinetic_energy": "Mg 53%, O 47%"}, {"frequency_cm-1": 338, "symmetry": "Eu (⊥ c)", "relative_intensity": 15, "raman_active": false, "kinetic_energy": "Mg 67%, O 22%"}, {"frequency_cm-1": 348, "symmetry": "Eg", "relative_intensity": null, "raman_active": true, "kinetic_energy": "O 76%, Mg 23%"}, {"frequency_cm-1": 401, "symmetry": "Eg", "relative_intensity": null, "raman_active": true, "kinetic_energy": "Mg 68%, O 31%"}, {"frequency_cm-1": 413, "symmetry": "Ag", "relative_intensity": null, "raman_active": true, "kinetic_energy": "Si 84%"}, {"frequency_cm-1": 443, "symmetry": "Eu (⊥ c)", "relative_intensity": 29, "raman_active": false, "kinetic_energy": "O 71%, Si 24%"}, {"frequency_cm-1": 482, "symmetry": "Eg", "relative_intensity": null, "raman_active": true, "kinetic_energy": "O 85%", "motion": "stretches Si–O"}, {"frequency_cm-1": 498, "symmetry": "Ag", "relative_intensity": null, "raman_active": true, "kinetic_energy": "O 96%"}, {"frequency_cm-1": 507, "symmetry": "Au (∥ c)", "relative_intensity": 8, "raman_active": false, "kinetic_energy": "O 81%, Mg 18%"}, {"frequency_cm-1": 586, "symmetry": "Eu (⊥ c)", "relative_intensity": 100, "raman_active": false, "kinetic_energy": "O 66%, Si 32%", "motion": "stretches Si–O"}, {"frequency_cm-1": 620, "symmetry": "Eg", "relative_intensity": null, "raman_active": true, "kinetic_energy": "Si 84%"}, {"frequency_cm-1": 651, "symmetry": "Eu (⊥ c)", "relative_intensity": 11, "raman_active": false, "kinetic_energy": "O 93%"}, {"frequency_cm-1": 677, "symmetry": "Ag", "relative_intensity": null, "raman_active": true, "kinetic_energy": "O 98%", "motion": "stretches Si–O"}, {"frequency_cm-1": 707, "symmetry": "Au (∥ c)", "relative_intensity": 12, "raman_active": false, "kinetic_energy": "O 67%, Si 30%", "motion": "stretches Si–O"}, {"frequency_cm-1": 775, "symmetry": "Au (∥ c)", "relative_intensity": 21, "raman_active": false, "kinetic_energy": "O 57%, Si 40%", "motion": "stretches Si–O"}, {"frequency_cm-1": 796, "symmetry": "Ag", "relative_intensity": null, "raman_active": true, "kinetic_energy": "O 99%", "motion": "stretches Si–O"}, {"frequency_cm-1": 797, "symmetry": "Eg", "relative_intensity": null, "raman_active": true, "kinetic_energy": "O 96%", "motion": "stretches Si–O"}]}, "structure": {"cell": {"a": 4.731, "c": 13.562}, "sites": [["Mg", "6c", 0, 0, 0.1404], ["Si", "6c", 0, 0, 0.3422], ["O", "18f", 0.0113, 0.3807, 0.9264]], "relaxed_in": "r²SCAN", "starting_structure": "a calculated one from the Materials Project"}, "ground_state": {"method": "r²SCAN", "program": "dft", "energy_above_hull_meV_per_atom": 109, "magnetic_order": "none"}, "notes_on_the_results": {"notes": ["The Born charges, as means over directions and each element's atoms, are 2.13 for Mg, 3.59 for Si and −1.91 for O. A line's dipole needn't follow from the mean Born charges, since their principal values run from −2.28 to −1.47 for O.", "The remaining notes are on the crystal's structure and ground state.", "The crystal lies 109 meV per atom above another structure of this formula, a measured one (COD 1548551) in space group P2_1/c."]}, "run_times": {"this_property": ["r²SCAN DFPT Γ-point phonons, permittivity and Born charges with their ground state (10 atoms, 100 k-points, further k-points of its own for the field's response): 11 s on 16 vCPUs (AMD EPYC)."]}}